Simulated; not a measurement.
{"material": "amorphous SiO₂/largely crystalline HfO₂ with an oxide layer of 50% Al and 50% Y", "family": "dipole layers between amorphous silica and largely crystalline hafnia", "design": {"dopant": "Y", "codopant": "Al", "share": 50}, "added_cations_1e14_per_cm2": {"Al": 3.63, "Y": 3.63}, "method": "Learned potentials made this structure. NEP89 quenched the two films, and PET-MAD relaxed them, and then, with every mass set to 25 u, melted the middle of the stack at 5000 K, held it at 3200 K for 4.5 ps, cooled it to 1400 K in 9 ps and then to 100 K, and relaxed it. r²SCAN at 500 eV (PAW, Γ point, dipole correction) then relaxed it for up to 12 steps, towards 0.12 eV/Å. Atoms tagged 0 stayed where the potentials put them, and those tagged 2 moved as one body. The undoped stacks' and crystalline oxides' values were calculated beforehand in the DFT code, with the same PAW files. A threshold shift is the vacuum step of a blank, which is the same stack with a layer of HfO₂, less this stack's.", "check_against_measurements": "This method missed its check: for six elements, differences between mean shifts were 0.32 V off, where 0.25 was allowed and predicting no change gives 0.44. That supports a large change's direction, and not its size. The other quantities are unchecked. Measured with Al alone, in other stacks: +40 mV for each 10¹⁴/cm² (Suarez-Segovia et al., IEEE Electron Device Letters), and +0.12 V for 0.56 nm of its oxide (Zheng et al., IEEE Transactions on Electron Devices, 2022). Measured with Y alone, in other stacks: −0.14 V for 0.1 nm of its oxide, and −0.22 V for 0.7 nm (Zheng et al., IEEE Transactions on Electron Devices, 2022).", "limits": "There is no silicon channel, gate metal or fixed charge, and the layer was put at the interface by hand. The potentials have no explicit long-range electrostatics. PET-MAD's energies favour large dipoles more than r²SCAN's do, so it probably exaggerates differences between layers. The slab's free faces can set its gap. The melt's height is fixed by an assumed volume for each oxide, which the added thickness mostly repeats.", "note": "This is one small glass. Its step scatters from glass to glass by 0.6 to 1.2 V, depending on the layer, so only the mean of many is a prediction. A state's shares are as the DFT code divides it among the atoms, and another division would give other shares.", "zero_of_the_shifts": "The blank only adds HfO₂ to HfO₂, which should shift nothing, yet its vacuum step lies 0.26 ± 0.05 V from that of the stack with no layer, for an unknown cause. So the zero of these shifts is unsure by about that much, and those from the blank were mostly more negative than the measured ones. This layer's mean shift is negative from the blank and positive from the stack with no layer, so the calculation doesn't show which way it moves a threshold.", "threshold_shift_of_all_cells_V": {"mean": -0.181, "standard_error": 0.07, "cells": 128, "mean_from_the_stack_with_no_layer": 0.084}, "r2SCAN": {"vacuum_step_hafnia_less_silica_eV": 0.283, "slab_gap_eV": 3.872, "highest_filled_state_shares": {"Si": 0.0, "O": 0.95, "Hf": 0.05, "Y": 0.0, "Al": 0.0}, "lowest_empty_state_shares": {"Si": 0.28, "O": 0.68, "Hf": 0.02, "Y": 0.02, "Al": 0.01}, "threshold_shift_V": -2.116, "largest_force_left_eV_per_angstrom": 0.09, "dopants": {"Al": {"effective_coordination_number": 3.93, "oxygen_bond_angstrom": 1.759, "share_of_its_oxygens_on_Si": 0.47, "share_of_its_oxygens_on_Hf": 0.4}, "Y": {"effective_coordination_number": 5.85, "oxygen_bond_angstrom": 2.309, "share_of_its_oxygens_on_Si": 0.35, "share_of_its_oxygens_on_Hf": 0.55}}, "Si_O_Si_bridges": 44, "oxygens_on_one_Si": 8, "O_O_bonds": 0}, "structure_from_the_learned_potentials": {"cell_angstrom": [10.5, 10.5, 29.0], "elements": "Si O O O O Si O Si O O O O O O O O Si O O O O Si Si O Si Si Si Si O O O O O O O O O Si O O O Si Si O O O Si O Si Si Si Si O O Si O O O O O O O Si Si O O Si Si O Si O O Hf O O O Hf O O Hf O Hf Hf Hf O O O Hf Hf Hf O O O O O O O O O O O Hf O Hf Hf O O O Hf Hf O Hf O Hf O O O O O Hf Hf O O O O O Hf O O O O Hf Hf O Hf O O O O O O O Hf Hf O O O Y O Y O O O O Y Al Al Al O Y O Al O O", "tags": "11111001100110100000000001110111011111111100100110011011011010110000000121211111112121121212121212212222112111111121222221222111221221112222122211111111111111111111", "positions_angstrom": [[1.134, 9.732, 11.559], [6.544, 4.064, 11.68], [7.432, 9.787, 12.698], [2.051, 9.982, 12.925], [3.982, 0.274, 10.268], [8.188, 0.898, 6.907], [1.486, 5.811, 5.258], [4.2, 1.533, 11.249], [0.233, 5.921, 12.217], [5.612, 6.841, 7.255], [10.018, 4.666, 8.518], [8.674, 3.564, 10.345], [8.847, 5.598, 14.057], [2.063, 1.444, 7.878], [8.695, 8.948, 10.439], [3.98, 1.221, 5.93], [5.26, 0.381, 6.5], [0.76, 6.857, 7.574], [5.217, 0.581, 8.101], [10.128, 4.132, 6.011], [8.543, 2.496, 7.234], [6.962, 6.324, 8.054], [1.515, 7.2, 6.168], [6.756, 0.891, 6.095], [4.861, 9.972, 9.209], [1.368, 6.607, 11.317], [9.313, 2.153, 10.843], [7.046, 0.912, 12.443], [9.312, 0.175, 5.933], [2.629, 6.7, 12.386], [8.299, 5.981, 11.42], [1.069, 8.174, 11.132], [3.102, 7.544, 6.381], [10.149, 10.122, 12.111], [4.462, 3.012, 10.589], [2.944, 1.821, 12.154], [6.235, 9.42, 9.853], [10.13, 2.117, 13.994], [1.516, 10.45, 10.165], [10.274, 1.601, 9.594], [6.798, 5.395, 9.401], [4.958, 4.238, 11.503], [1.259, 4.335, 5.972], [4.125, 8.691, 8.516], [1.526, 5.828, 9.897], [7.865, 5.227, 7.188], [2.407, 1.551, 6.248], [9.023, 7.902, 12.947], [9.229, 6.29, 12.701], [0.943, 5.465, 8.395], [9.067, 4.085, 7.267], [7.697, 9.156, 9.198], [5.501, 1.083, 12.091], [0.387, 9.993, 7.798], [8.818, 9.203, 12.01], [7.274, 1.574, 13.853], [1.448, 0.438, 5.552], [7.992, 1.217, 11.144], [4.633, 5.768, 11.011], [7.754, 7.709, 8.486], [9.938, 2.34, 12.356], [8.077, 10.421, 8.252], [7.615, 4.747, 10.658], [4.189, 6.233, 12.529], [0.643, 8.482, 5.615], [5.111, 9.277, 6.176], [0.287, 9.986, 6.174], [4.492, 8.036, 7.059], [2.027, 2.975, 5.514], [0.948, 0.635, 8.799], [1.867, 4.512, 7.475], [0.94, 4.815, 15.477], [8.469, 9.654, 22.203], [7.77, 4.496, 18.302], [4.588, 9.647, 23.689], [3.997, 0.331, 17.709], [10.273, 0.873, 19.586], [6.415, 0.856, 19.173], [7.102, 1.948, 16.655], [0.95, 6.304, 16.965], [0.687, 7.638, 15.372], [4.642, 7.653, 19.579], [0.634, 0.893, 23.3], [2.251, 9.682, 18.373], [7.354, 0.905, 21.92], [0.835, 9.541, 19.979], [3.321, 6.101, 20.105], [5.886, 0.9, 23.314], [4.555, 6.29, 16.741], [3.226, 6.138, 22.209], [8.808, 8.188, 17.879], [1.779, 9.64, 23.728], [8.569, 6.332, 19.974], [4.588, 6.142, 23.691], [2.764, 5.083, 17.421], [1.781, 6.138, 23.728], [0.848, 8.31, 17.816], [7.034, 6.154, 23.742], [1.783, 2.639, 23.727], [0.448, 6.193, 19.049], [4.638, 4.398, 21.726], [0.636, 7.891, 23.304], [4.634, 0.895, 21.728], [0.635, 4.391, 23.303], [7.509, 6.592, 18.069], [9.659, 0.688, 14.709], [4.591, 2.65, 23.683], [6.434, 7.027, 16.272], [6.251, 3.448, 17.49], [10.098, 7.991, 19.549], [0.919, 3.711, 19.095], [4.519, 1.149, 19.492], [3.108, 2.483, 20.213], [9.631, 4.471, 19.499], [9.881, 0.905, 21.716], [7.676, 9.9, 15.985], [9.886, 7.899, 21.721], [4.638, 7.89, 21.731], [9.838, 9.654, 23.674], [5.885, 4.4, 23.316], [8.472, 6.154, 22.209], [6.438, 8.346, 18.892], [7.356, 7.902, 21.923], [7.034, 2.652, 23.736], [7.031, 9.652, 23.733], [8.716, 9.739, 20.032], [2.815, 4.265, 19.302], [3.659, 9.604, 19.972], [2.108, 0.89, 21.912], [9.84, 6.148, 23.682], [9.059, 2.588, 20.02], [8.47, 2.655, 22.205], [3.224, 9.641, 22.21], [3.634, 7.852, 17.843], [7.572, 10.017, 18.285], [2.067, 9.922, 16.064], [9.883, 4.402, 21.72], [2.112, 7.889, 21.919], [7.356, 4.407, 21.925], [2.108, 4.39, 21.914], [9.282, 3.095, 14.971], [9.842, 2.65, 23.676], [5.887, 7.898, 23.318], [3.224, 2.642, 22.205], [4.659, 3.044, 18.556], [9.37, 0.399, 17.84], [4.222, 4.584, 13.013], [2.602, 8.253, 14.493], [5.095, 4.39, 16.153], [10.188, 9.456, 16.195], [3.274, 6.322, 15.204], [5.015, 7.339, 13.292], [1.427, 0.955, 18.49], [1.224, 2.281, 14.209], [2.932, 3.99, 15.166], [3.697, 0.213, 15.999], [9.674, 4.762, 15.332], [2.446, 1.166, 13.645], [9.472, 5.676, 16.865], [6.396, 8.539, 14.637], [5.536, 5.988, 18.566], [7.976, 1.14, 15.393], [3.551, 1.616, 14.963], [4.525, 9.413, 15.129]]}, "structure_after_r2SCAN": {"cell_angstrom": [10.5, 10.5, 29.0], "elements": "Si O O O O Si O Si O O O O O O O O Si O O O O Si Si O Si Si Si Si O O O O O O O O O Si O O O Si Si O O O Si O Si Si Si Si O O Si O O O O O O O Si Si O O Si Si O Si O O Hf O O O Hf O O Hf O Hf Hf Hf O O O Hf Hf Hf O O O O O O O O O O O Hf O Hf Hf O O O Hf Hf O Hf O Hf O O O O O Hf Hf O O O O O Hf O O O O Hf Hf O Hf O O O O O O O Hf Hf O O O Y O Y O O O O Y Al Al Al O Y O Al O O", "tags": "11111001100110100000000001110111011111111100100110011011011010110000000121211111112121121212121212212222112111111121222221222111221221112222122211111111111111111111", "positions_angstrom": [[1.182, 9.677, 11.483], [6.498, 3.945, 11.514], [7.465, 9.83, 12.542], [2.165, 9.902, 12.773], [3.959, 0.193, 10.281], [8.188, 0.898, 6.907], [1.486, 5.811, 5.258], [4.206, 1.517, 11.157], [0.202, 5.946, 12.138], [5.612, 6.841, 7.255], [10.018, 4.666, 8.518], [8.759, 3.625, 10.364], [8.973, 5.657, 14.137], [2.063, 1.444, 7.878], [8.75, 8.926, 10.382], [3.98, 1.221, 5.93], [5.26, 0.381, 6.5], [0.76, 6.857, 7.574], [5.217, 0.581, 8.101], [10.128, 4.132, 6.011], [8.543, 2.496, 7.234], [6.962, 6.324, 8.054], [1.515, 7.2, 6.168], [6.756, 0.891, 6.095], [4.861, 9.972, 9.209], [1.372, 6.588, 11.259], [9.383, 2.186, 10.788], [7.095, 0.958, 12.311], [9.312, 0.175, 5.933], [2.678, 6.669, 12.235], [8.196, 5.94, 11.554], [1.072, 8.14, 11.005], [3.102, 7.544, 6.381], [10.214, 10.076, 12.057], [4.424, 2.928, 10.351], [2.969, 1.829, 12.07], [6.246, 9.422, 9.84], [10.271, 2.06, 13.883], [1.535, 10.445, 10.122], [10.304, 1.632, 9.52], [6.853, 5.412, 9.402], [4.924, 4.154, 11.26], [1.259, 4.335, 5.972], [4.125, 8.691, 8.516], [1.546, 5.774, 9.871], [7.865, 5.227, 7.188], [2.407, 1.551, 6.248], [8.982, 7.919, 12.927], [9.24, 6.296, 12.732], [0.943, 5.465, 8.395], [9.067, 4.085, 7.267], [7.705, 9.153, 9.188], [5.56, 1.15, 11.946], [0.387, 9.993, 7.798], [8.862, 9.211, 11.944], [7.386, 1.614, 13.705], [1.448, 0.438, 5.552], [8.06, 1.252, 11.025], [4.59, 5.674, 10.768], [7.754, 7.709, 8.486], [10.095, 2.313, 12.246], [8.077, 10.421, 8.252], [7.627, 4.733, 10.665], [4.225, 6.146, 12.32], [0.643, 8.482, 5.615], [5.111, 9.277, 6.176], [0.287, 9.986, 6.174], [4.492, 8.036, 7.059], [2.027, 2.975, 5.514], [0.948, 0.635, 8.799], [1.867, 4.512, 7.475], [1.183, 4.743, 15.215], [8.724, 9.517, 21.779], [7.957, 4.349, 17.864], [4.843, 9.51, 23.266], [4.254, 0.193, 17.371], [10.487, 0.766, 19.158], [6.648, 0.685, 18.907], [7.237, 1.612, 16.47], [1.339, 6.197, 16.736], [0.947, 7.485, 15.078], [4.85, 7.541, 19.172], [0.889, 0.756, 22.876], [2.461, 9.593, 17.996], [7.608, 0.768, 21.496], [1.073, 9.451, 19.587], [3.591, 5.984, 19.693], [6.14, 0.763, 22.89], [4.829, 6.102, 16.381], [3.481, 6.001, 21.785], [9.037, 8.055, 17.472], [2.034, 9.503, 23.304], [8.838, 6.202, 19.54], [4.843, 6.005, 23.267], [3.083, 4.93, 17.072], [2.035, 6.001, 23.304], [1.072, 8.203, 17.45], [7.288, 6.017, 23.318], [2.038, 2.502, 23.303], [0.837, 6.13, 18.814], [4.893, 4.261, 21.302], [0.891, 7.754, 22.881], [4.889, 0.758, 21.304], [0.89, 4.254, 22.88], [7.739, 6.467, 17.734], [9.765, 0.612, 14.486], [4.846, 2.513, 23.259], [6.678, 6.845, 15.9], [6.475, 3.265, 17.12], [10.347, 7.881, 19.171], [1.194, 3.631, 18.576], [4.766, 1.008, 19.144], [3.3, 2.319, 19.798], [9.912, 4.371, 18.986], [10.136, 0.768, 21.292], [7.857, 9.681, 15.629], [10.14, 7.762, 21.297], [4.893, 7.753, 21.307], [10.093, 9.517, 23.25], [6.14, 4.263, 22.892], [8.726, 6.017, 21.785], [6.66, 8.217, 18.498], [7.611, 7.765, 21.499], [7.289, 2.515, 23.312], [7.286, 9.515, 23.309], [8.948, 9.6, 19.62], [3.084, 4.124, 18.962], [3.882, 9.467, 19.573], [2.362, 0.754, 21.488], [10.094, 6.012, 23.258], [9.344, 2.494, 19.559], [8.724, 2.518, 21.781], [3.479, 9.504, 21.787], [3.824, 7.686, 17.412], [7.766, 9.899, 17.919], [2.32, 9.848, 15.704], [10.138, 4.265, 21.296], [2.367, 7.752, 21.495], [7.611, 4.27, 21.501], [2.363, 4.253, 21.49], [9.449, 3.075, 14.818], [10.096, 2.513, 23.252], [6.142, 7.761, 22.894], [3.479, 2.505, 21.782], [4.92, 2.936, 18.231], [9.571, 0.257, 17.431], [4.224, 4.494, 12.769], [2.858, 8.154, 14.268], [5.347, 4.204, 15.772], [10.349, 9.262, 15.856], [3.538, 6.18, 14.85], [5.152, 7.248, 12.951], [1.637, 0.856, 18.059], [1.357, 2.155, 14.14], [3.134, 3.822, 14.918], [3.979, 0.1, 15.68], [9.929, 4.686, 15.227], [2.546, 1.047, 13.535], [9.864, 5.464, 16.837], [6.611, 8.351, 14.311], [5.776, 5.868, 18.205], [8.098, 0.921, 15.151], [3.779, 1.524, 14.705], [4.786, 9.314, 14.798]]}, "run_times": ["melt and quench of 2 cells with the learned potential PET-MAD, 64 runs (164 atoms): 1,967 to 5,320 s each on 4 vCPUs (AMD EPYC, Intel Xeon).", "r²SCAN relaxation, 128 runs (164 atoms): 101 to 835 s each on 16 vCPUs (AMD EPYC, Intel Xeon).", "HSE06 single point, 4 runs (164 atoms): 487 to 615 s each on 16 vCPUs (AMD EPYC)."]}